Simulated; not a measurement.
{"material": "amorphous Hf₈₀Lu₁₂Ti₈ oxide", "nominal_atomic_percent": {"Hf": 27.21, "Lu": 4.08, "O": 65.99, "Ti": 2.72}, "how_its_cells_were_made": "The learned potential PET-MAD-S 1.6 cooled 6 melts of about 100 atoms (starting temperature 4100 to 4500 K) at 91 to 290 K/ps, with its pressure corrected to DFT's, to 45% of their starting temperature, and then to 300 K in a few ps. VASP, in r²SCAN+rVV10 without spin, then relaxed each glass's atoms and volume at 0 K. Springs kept the hot anions from pairing. So fast a quench leaves more disorder than a real glass has, and the composition may really crystallise or unmix.", "cell": "Number 4 of 5. One cell's values scatter about the glass's.", "atoms_in_the_cell": {"Hf": 27, "Lu": 4, "O": 66, "Ti": 3}, "structure": {"method": "A learned potential's quench, last relaxed in r²SCAN+rVV10 by our DFT code.", "cubic_cell_side_angstrom": 10.576, "positions_angstrom": {"Hf": [[1.7, 5.97, 3.49], [2.91, 8.43, 5.86], [9.42, 1.54, 0.15], [8.38, 6.68, 2.35], [6.57, 0.28, 9.29], [6.19, 8.14, 5.76], [0.61, 9.8, 8.29], [10.56, 10.08, 2.45], [9.59, 2.33, 7.35], [10.03, 7.82, 5.31], [3.92, 5.32, 0.9], [9.89, 4.38, 4.92], [4.49, 5.37, 8.07], [6.48, 2.96, 6.25], [6.77, 3.4, 9.61], [1.08, 6.01, 7.55], [8.25, 8.44, 10.26], [5.4, 5.52, 4.14], [4.15, 0.69, 7.21], [4.49, 8.36, 8.9], [7.84, 5.95, 7.42], [2.72, 10.28, 0.45], [7.19, 3.19, 2.64], [7.43, 10.17, 3.0], [5.58, 8.24, 1.7], [4.46, 0.83, 3.78], [2.78, 3.78, 5.66]], "Lu": [[1.43, 0.92, 5.5], [1.53, 2.51, 2.35], [0.77, 7.55, 0.46], [1.74, 2.99, 9.21]], "O": [[8.01, 3.06, 0.75], [8.2, 2.11, 8.89], [8.48, 10.5, 9.98], [7.16, 7.08, 0.82], [0.73, 8.09, 6.93], [3.07, 1.51, 9.97], [2.28, 10.13, 7.11], [8.04, 1.61, 6.07], [2.72, 2.12, 6.99], [0.07, 3.3, 0.19], [9.41, 9.5, 4.15], [6.06, 3.6, 4.39], [10.25, 8.73, 9.62], [6.36, 8.8, 9.48], [2.58, 4.56, 7.88], [9.89, 6.35, 3.88], [0.33, 2.82, 5.81], [8.28, 8.22, 6.22], [3.53, 1.2, 1.89], [8.83, 3.31, 3.69], [6.37, 4.44, 7.81], [4.76, 4.07, 9.76], [10.56, 4.01, 8.21], [5.15, 3.73, 1.7], [5.78, 7.0, 7.66], [9.77, 6.05, 6.47], [4.17, 8.91, 0.48], [2.85, 2.32, 4.24], [5.13, 1.46, 5.62], [2.69, 3.65, 0.74], [6.81, 9.99, 4.99], [6.82, 6.17, 5.49], [7.25, 10.19, 7.53], [1.4, 5.29, 5.6], [9.5, 8.41, 1.57], [0.71, 0.82, 0.9], [0.76, 4.21, 3.34], [5.14, 9.67, 3.04], [10.13, 0.16, 6.65], [1.49, 7.83, 4.44], [8.46, 7.19, 8.76], [8.43, 3.96, 6.46], [3.36, 4.97, 3.9], [8.93, 0.7, 2.0], [2.18, 6.25, 1.58], [7.12, 5.24, 2.86], [3.18, 10.25, 4.84], [9.77, 5.92, 0.98], [0.24, 1.3, 8.83], [6.4, 1.36, 3.07], [2.16, 9.1, 9.5], [3.06, 7.06, 7.48], [8.23, 4.81, 9.33], [6.95, 9.65, 1.16], [5.89, 1.73, 0.04], [4.56, 10.42, 9.0], [4.84, 6.43, 2.3], [7.12, 8.0, 3.35], [1.63, 9.14, 1.72], [4.16, 6.53, 9.86], [0.78, 6.0, 9.52], [5.76, 1.93, 8.01], [4.68, 9.19, 6.82], [4.48, 7.37, 4.94], [0.76, 0.9, 3.56], [4.55, 4.52, 6.14]], "Ti": [[4.26, 2.41, 0.6], [8.24, 10.32, 6.12], [9.91, 4.84, 10.07]]}}, "density": {"method": "The volume that VASP's r²SCAN+rVV10 gave after the learned potential's quench.", "known_error": "It was 4% from the measured density (root mean square) in 45 oxide glasses and dense films.", "g_per_cm3": 9.43}, "thermal_conductivity": {"method": "Calculated by the harmonic theory of Allen and Feldman, in r²SCAN+rVV10 without spin, by our plane-wave PAW DFT code. That relaxed the cell's atoms again at its volume, to 0.003 eV/Å, and found its force constants by perturbation theory, at 500 eV and Γ. They were interpolated to 4×4×4 wavevectors, with the long-ranged forces of the Born charges. A mode's diffusivity sums its couplings to the others by the heat flux, and we gave that sum's delta function a Gaussian's standard deviation of 1.1 meV, which is four spacings of the lower half of the modes. The modes have Bose–Einstein statistics, and the structure is frozen at every temperature. Anharmonicity, the long free paths of sound waves, any electrons' heat and a film's interfaces are left out.", "known_error": "It usually reads low, and it failed its check on films. For about 55 bulk oxide glasses at room temperature, it gave a median 0.8 of the measured value, and 0.65 to 1.1 for eight in ten. About a quarter of those were measured as diffusivities, which we multiplied by our own heat capacities. For 19 oxide and nitride films the median was 0.8 too, but that range was 0.5 to 1.6, and it predicted the changes between one laboratory's films no better than assuming none. In–Zn and In–Ga–Zn oxides read 0.45 to 0.75, and no oxide of Hf or Zr could be checked. Other temperatures are nearly unchecked, and the cold values can be much lower still, as Si₃N₄'s was at 100 K.", "at_300_k_w_per_m_k": 0.887, "along_x_y_and_z_at_300_k_w_per_m_k": [0.846, 0.956, 0.858], "by_temperature_w_per_m_k": {"100 K": 0.419, "150 K": 0.59, "200 K": 0.722, "250 K": 0.818, "300 K": 0.887, "400 K": 0.972, "500 K": 1.02, "600 K": 1.05}}, "dielectric_response": {"method": "Perturbation theory in r²SCAN+rVV10 by our DFT code, on a shifted 2×2×2 mesh, with the ions' part from the harmonic modes at Γ. One soft mode can dominate that part in a cell.", "known_error": "These weren't themselves checked against measurements. In 356 oxide cells both constants were a median 2% above those of a method in VASP, whose static constant erred by about 25% against measured oxides. That one was 1.6 to 1.8 times too high for five of nine films with much La or Zr, and only 0.4 to 0.6 of the four highest measured constants, those of Nb₂O₅, SrTa₂O₆, LaLuO₃ and a bismuth borate.", "electronic_dielectric_constant": 4.6, "static_dielectric_constant": 22.4, "mean_born_charges_e": {"Hf": 5.1, "Lu": 3.89, "O": -2.54, "Ti": 4.81}}, "notes_on_the_results": {"remarks": ["1 of the 6 melts showed Bragg peaks at first, and ended amorphous only when cooled again, faster.", "One melt gave no relaxation. The relaxation stalled."]}, "run_times": ["r²SCAN+rVV10 relaxation, perturbation theory with a field and Allen–Feldman sums in our DFT code (100 atoms): 958 s on 16 vCPUs (AMD EPYC)."]}